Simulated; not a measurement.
{"formula": "Y4SiSbTe2", "space_group": "P2/m", "property": "Mössbauer parameters", "of": {"nucleus": "121Sb"}, "method": {"name": "r²SCAN+rVV10", "program": "dft", "known_error": "In our tests its isomer shifts missed 16 measured ones by 0.5 mm/s on average, and its quadrupole couplings missed 83 measured ones of various elements, three of them Sb's, by 10% in the median."}, "notes": ["The parameters are for atoms at rest. Velocities are for the γ ray of 37.13 keV. The coupling is eQVzz, for the ground level's tabulated quadrupole moment Q of −543 mb (Stone, IAEA, INDC(NDS)-0833, 2021).", "The isomer shift is against InSb, from the density at the nucleus by a straight line that is fitted to the measured shifts of 16 sites. In our tests that line put InSb itself at +0.47 mm/s, and not at zero. How well it ranks similar crystals hasn't been tested.", "Spin–orbit coupling is left out, which can move the gradients at and beside Sb and Te. In our tests it moved some heavy elements' by next to nothing, and Bi's in Bi₂Se₃ by over half."], "values": {"sites": {"Sb": {"isomer_shift_mm_per_s": 1.62, "quadrupole_coupling_mm_per_s": -0.61, "Vzz_1e21_V_per_m2": 1.39, "asymmetry": 0.14, "Vzz_axis": "at 49° to its shortest bond (to Y)"}}}, "structure": {"cell": {"a": 7.467, "b": 4.283, "c": 7.507, "beta": 109.27}, "sites": [["Y", "2m", 0.2416, 0, 0.771], ["Y", "2n", 0.2291, 0.5, 0.2237], ["Si", "1a", 0, 0, 0], ["Sb", "1e", 0.5, 0.5, 0], ["Te", "1f", 0, 0.5, 0.5], ["Te", "1g", 0.5, 0, 0.5]], "relaxed_in": "r²SCAN+rVV10", "starting_structure": "a calculated one from the Alexandria database"}, "ground_state": {"method": "r²SCAN+rVV10", "program": "dft", "energy_above_hull_meV_per_atom": 11, "magnetic_order": "none"}, "notes_on_the_results": {"notes": ["By Löwdin's projections, Sb's valence shell holds 1.49 s and 4.01 p electrons, of which the p orbital along the axis of Vzz holds 1.35 electrons, and the two across it 1.33 each on average. These counts move charge from anions to cations, so they compare only between sites with like neighbours, and to about 0.03 electron. In our tests an imbalance of under 0.2 electron followed the gradient poorly. In a few test crystals an s electron was worth about −19 mm/s of shift, and a p electron +1."]}, "run_times": {"this_property": ["r²SCAN+rVV10 single point with electric field gradients, 2 runs (8 atoms): 19 s (864 k-points) and 35 s (1,760 k-points) on 16 vCPUs (AMD EPYC).", "r²SCAN+rVV10 single point (8 atoms, 384 k-points): 14 s on 16 vCPUs (AMD EPYC).", "Together these used 18 vCPU-minutes."]}}